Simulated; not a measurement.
{"formula": "RbLi2Sb", "space_group": "Pmmn", "property": "Bader charges", "method": {"name": "r²SCAN+rVV10, with Bader's analysis of the density", "program": "our DFT code", "known_error": "In our tests on over 100 crystals, our DFT code's and VASP's mean charges of an element differed by 0.01 e in the median, and by about 0.3 e at most, in perchlorates, where our DFT code's match a calculation with all the electrons."}, "notes": ["A Bader charge is not an oxidation state: in a salt it's usually smaller, and in an alloy it also counts how the atoms share the space.", "Our own script averages the atoms' charges, and gives any maximum of the density on a bond between two like atoms of a non-metal or metalloid to those atoms.", "The values leave out spin–orbit coupling.", "The remaining notes are on the crystal's structure and ground state.", "The gap in r²SCAN+rVV10 is typically 20 to 30% too narrow, by our tests."], "structure": {"origin_choice": 2, "cell": {"a": 4.773, "b": 7.313, "c": 6.666}, "sites": [["Rb", "2a", 0.25, 0.25, 0.1074], ["Li", "4e", 0.25, 0.0587, 0.5922], ["Sb", "2b", 0.25, 0.75, 0.3447]], "relaxed_in": "r²SCAN+rVV10", "starting_structure": "a calculated one, made by putting other elements into a structure from the Materials Project or the Crystallography Open Database and relaxing it with the learned potential PET-OMat"}, "values": {"mean_charges_e": {"Rb": 0.71, "Li": 0.85, "Sb": -2.42}, "mean_basin_volumes_Å3": {"Rb": 33.9, "Li": 4.4, "Sb": 73.6}}, "ground_state": {"method": "r²SCAN+rVV10", "program": "our DFT code", "energy_above_hull_meV_per_atom": 0, "magnetic_order": "none"}, "run_times": {"this_property": ["Our DFT code, r²SCAN+rVV10 single point with Bader charges (8 atoms, 180 k-points): 31 s on 4 vCPUs (Intel Xeon)."]}}